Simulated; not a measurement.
{"what": "Decomposition of ZnCl2 in the gas", "formula": "ZnCl2", "about": "The first step by which one uncharged molecule falls into two, in the gas, which competes with atomic layer deposition. Routes of several steps, chains of radicals, reactions between molecules and those on surfaces weren't searched, and any of them can be far faster. The molecule is a precursor, a co-reactant or a possible by-product of a cycle that deposits a conductor, and may never have been made. Formulas show which atoms are joined, and no multiple bonds.", "method": {"program": "The DFT code, in Gaussian basis sets, with all electrons and scalar relativity (X2C), but for the values that are marked as in plane waves.", "search": "The learned potential OrbMol-v2 searched each species' shapes, conformers and spins. It also ranked the breaking of every bond outside a ring, and the usual eliminations, in which an atom or group moves through a ring of up to six to another that then leaves. It sought the saddles of up to six with low products. DFT followed the loss of each ligand from a metal, and what the potential found likeliest of the rest. Retro-ene steps, those that break two bonds of a ring, and most within one alkyl group weren't searched.", "structures": "The lowest few forms of each low spin, and the saddles, were relaxed in PBE0-D3(BJ), which also gave the harmonic vibrations. That used x2c-TZVPPall on C and H, and the energies' basis on other atoms.", "energies": "Single points on those structures, each with a search for lower electronic states, in x2c-TZVPPall (quadruple zeta from K on) with added diffuse functions, and with no counterpoise correction. Open shells are unrestricted, and so is a singlet where that lowers it. Each species has the spin that is lowest in ωB97M-V, which is the main method, and a saddle has the molecule's. ωB97M(2) is a double hybrid, which can fail badly for a partly filled d shell.", "CCSD(T)": "On restricted Hartree–Fock orbitals, in x2c-TZVPPall, plus MP2's change on going to x2c-QZVPPall with added diffuse functions. Hf to Hg instead have cc-pwCVTZ-PP and cc-pwCVQZ-PP, with core potentials. The valence is correlated, with any shells just under it. It isn't extrapolated to a complete basis.", "plane_waves": "Four functionals that are used on metals' surfaces are shown for comparison, and enter no rate. They are PAW single points on the same structures and spins, with 10 Å or more between periodic images, and cutoffs centred on 510 or 570 eV. RPBE has no dispersion, and optB88-vdW is close kin to rev-vdW-DF2, so their agreement shows little.", "thermal_terms": "An ideal gas of rigid rotors with unscaled harmonic vibrations, in one conformer. The entropy of modes under about 100 cm⁻¹ is damped by Grimme's formula. All the methods share these terms, and the spin–orbit shift.", "charges_and_bond_orders": "Intrinsic charges come from the DFT code's own form of intrinsic atomic orbitals, and bond orders are Wiberg–Mayer indices in similar orbitals.", "rates": "A channel with a saddle has transition-state theory's rate, with no tunnelling. One without is a rough ceiling, as no path was calculated: the equilibrium constant, times the rate at which its products would rejoin at every collision of hard spheres 5 Å across. That ceiling and kT/h cap every channel. A barrier to rejoining, a change of spin or the need to line up can make the real rate lower by powers of ten. Each is then slowed to 100 Pa of N2 by Lindemann and Hinshelwood's formula, with strong collisions and harmonic states. They're forward rates alone, and an error of 10 kJ/mol changes one 8-fold at 300 °C. The shared entropies' error can be tenfold too, and isn't in the spread."}, "check_against_measurements": "On 36 measured main-group bond enthalpies (nearly all to H, halogens or alkyls, and none of them to Ga or In), ωB97M-V is off by a mean of 10 kJ/mol (3.1%), and passes the marks that were set beforehand. Against 5 measured rates of silanes' and aluminium alkyls' eliminations at high pressure, the rates were off by a mean factor of 18.1 in ωB97M-V, 19.8 in PBE0-D3(BJ) and 86.0 in r²SCAN-D4. As free-energy barriers, in ωB97M-V, 8 differences between them of over 0.2 eV (0.68 on average) were 29% off, and 100% had the right sign. So ωB97M-V missed our pass mark (tenfold, with differences under 50% off and 85% right in sign). No transition metal's rate was checked, nor the slowing at low pressure.", "searched": {"starts_of_the_molecule": 8, "channels_ranked_by_the_learned_potential": 2, "saddles_sought": 0, "saddles_that_it_found": 0}, "channels": [{"reaction": "ZnCl2 → ZnCl + Cl", "how": "a ligand leaves the metal", "products_less_the_molecule": {"enthalpy_at_298_K_kJ_per_mol": {"ωB97M-V": 430.9, "PBE0-D3(BJ)": 422.0, "r²SCAN-D4": 426.3, "ωB97M(2)": 428.0, "CCSD(T)": 431.9}, "agreement": "They agree on its sign, and span 10 kJ/mol, or 2% of ωB97M-V's.", "the_same_in_plane_waves": {"rev-vdW-DF2": 412.9, "r²SCAN+rVV10": 426.7, "optB88-vdW": 407.3, "RPBE": 394.7}, "spin–orbit_shift_within_those_kJ_per_mol (only degenerate radicals' and atoms' first-order lowering)": -3.7, "PBE0-D3(BJ)_entropy_at_298_K_and_1_bar_J_per_mol_K": 136}, "ceiling_on_the_forward_rate_at_300_°C": {"log10_per_s_in_100_Pa_of_N2": {"ωB97M-V": -27.7, "PBE0-D3(BJ)": -26.9, "r²SCAN-D4": -27.3, "ωB97M(2)": -27.4, "CCSD(T)": -27.8}, "in_ωB97M-V": {"at_high_pressure": {"log10_per_s": -22.2, "Arrhenius_energy_kJ_per_mol": 430, "log10_of_the_prefactor_per_s": 17.0}, "log10_of_the_share_of_10_Pa_of_this_reactant_that_this_step_alone_would_split_at_equilibrium": -14.0}}}], "these_channels_together": {"conditions": "10 Pa of the vapour in 100 Pa of N2. In ωB97M-V at 300 °C the fastest is ZnCl2 → ZnCl + Cl, which has only a ceiling. It's for single molecules, with no oligomer counted.", "fastest_of_them_at_300_°C": "the same in every method", "log10_of_the_ceiling_on_the_forward_rate_per_s": {"100 °C": {"ωB97M-V": -48.2, "PBE0-D3(BJ)": -47.0, "r²SCAN-D4": -47.6, "ωB97M(2)": -47.8, "CCSD(T)": -48.4}, "200 °C": {"ωB97M-V": -35.8, "PBE0-D3(BJ)": -34.8, "r²SCAN-D4": -35.3, "ωB97M(2)": -35.4, "CCSD(T)": -35.9}, "300 °C": {"ωB97M-V": -27.7, "PBE0-D3(BJ)": -26.9, "r²SCAN-D4": -27.3, "ωB97M(2)": -27.4, "CCSD(T)": -27.8}, "400 °C": {"ωB97M-V": -22.0, "PBE0-D3(BJ)": -21.4, "r²SCAN-D4": -21.7, "ωB97M(2)": -21.8, "CCSD(T)": -22.1}}, "spread_across_methods_in_powers_of_ten": {"100 °C": 1.4, "200 °C": 1.1, "300 °C": 0.9, "400 °C": 0.7}, "°C_at_which_the_ceiling_on_the_forward_rate_reaches_0.01_per_s": {"ωB97M-V": "over 800", "PBE0-D3(BJ)": "over 800", "r²SCAN-D4": "over 800", "ωB97M(2)": "over 800", "CCSD(T)": "over 800"}, "°C_at_which_ZnCl2 → ZnCl + Cl_alone_would_split_1%_of_10_Pa_of_its_reactant_at_equilibrium": {"ωB97M-V": "over 800", "PBE0-D3(BJ)": "over 800", "r²SCAN-D4": "over 800", "ωB97M(2)": "over 800", "CCSD(T)": "over 800"}}, "species": [{"species": "ZnCl2", "spin_in_ωB97M-V": "singlet", "in_PBE0-D3(BJ)": {"ligands": [{"ligand": "Cl", "count": 2, "distances_Å": {"Zn–Cl": [2.066]}, "summed_bond_order": 0.51, "intrinsic_charge_e": -0.67}], "centre's_charge_e": {"intrinsic": 1.34, "Bader": 1.11}, "dipole_moment_D": 0.0, "highest_filled_level_eV": -9.17, "orbital_gap_eV": 7.49, "zero_point_energy_kJ_per_mol": 6.6, "entropy_at_298_K_J_per_mol_K": 274, "atoms_Å": "Zn 0.000 0.000 0.000; Cl -1.469 -0.672 1.287; Cl 1.470 0.672 -1.287"}}, {"species": "ZnCl", "spin_in_ωB97M-V": "doublet", "in_PBE0-D3(BJ)": {"ligands": [{"ligand": "Cl", "count": 1, "distances_Å": {"Zn–Cl": [2.14]}, "summed_bond_order": 0.5, "intrinsic_charge_e": -0.76}], "centre's_charge_e": {"intrinsic": 0.76, "Bader": 0.58}, "atoms_Å": "Zn 0.000 0.000 0.000; Cl 0.125 0.888 1.944"}}, {"species": "Cl", "spin_in_ωB97M-V": "doublet"}], "relaxed_again_in_plane_waves": {"method": "From the same search, relaxed in rev-vdW-DF2 with the spin held, and with vibrations by finite differences. Its entropy is harmonic, at 1 bar, with softer modes raised to 50 cm⁻¹.", "species": [{"species": "ZnCl2", "in_rev-vdW-DF2": {"spin": "singlet", "entropy_at_298_K_J_per_mol_K": 277, "wavenumbers_cm⁻¹_(imaginary_as_negative)": "106 106 351 502"}}]}, "run_times": ["search over shapes, conformers and spins, with the learned potential OrbMol-v2, 2 runs (2 to 3 atoms): 8 s each on 4 vCPUs (AMD EPYC).", "rev-vdW-DF2 relaxations and vibrations in plane waves, in the DFT code (3 atoms): 252 s on 8 vCPUs (AMD EPYC).", "single points in four functionals in plane waves, in the DFT code, 4 runs (1 to 3 atoms): 74 to 276 s each on 8 vCPUs (AMD EPYC).", "PBE0-D3(BJ) relaxations and vibrations, in the DFT code, 3 runs (1 to 3 atoms): 5 to 54 s each on 4 vCPUs (AMD EPYC).", "single points in four functionals, with PBE0's charges and bond orders, in the DFT code, 3 runs (1 to 3 atoms): 4 to 24 s each on 4 vCPUs (AMD EPYC).", "survey of the ways to fall apart, with the learned potential OrbMol-v2 (3 atoms): 15 s on 4 vCPUs (AMD EPYC).", "CCSD(T) in a triple-zeta basis, and MP2 in a quadruple-zeta one, in the DFT code, 3 runs (1 to 3 atoms): 3 to 18 s each on 4 vCPUs (AMD EPYC)."]}